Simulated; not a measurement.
{"formula": "Na2CdGe2S6", "space_group": "Cc", "property": "the gap and the moments in a hybrid functional", "method": {"name": "a hybrid functional, starting from the crystal as relaxed in r²SCAN", "program": "dft", "settings": {"hybrid": "r2SCANh"}, "run_in": "r²SCANh", "as_run": ["The DFT code calculated the crystal as relaxed in r²SCAN, with no atom moved, in r²SCANh, which has 10% exact exchange at every range, with the rest of exchange and correlation from r²SCAN."], "in_general": "Bands and any moments are made self-consistent in the hybrid from the ground state's magnetic order, with atoms held and without spin–orbit coupling. The less a crystal screens, the more exact exchange it needs. In our tests against 125 nonmagnetic solids' measured gaps, HSE06 was mostly nearer where PBE0 gave under 5 eV, which averaged 0.5 too wide. PBE0 was nearer above. Beyond 6.5 eV both fell short. The DFT code gives the levels and the moments, and our own scripts find the band edges among them."}, "notes": ["The DFT code calculated the crystal as relaxed in r²SCAN, with no atom moved, in r²SCANh, which has 10% exact exchange at every range, with the rest of exchange and correlation from r²SCAN."], "values": {"band_gap_by_r²SCANh_in_eV": 3.43}, "structure": {"cell": {"a": 7.338, "b": 12.692, "c": 11.657, "beta": 98.74}, "sites": [["Na", "4a", 0, 0.0091, 0], ["Na", "4a", 0.109, 0.3001, 0.6366], ["Cd", "4a", 0.1693, 0.2503, 0.2895], ["Ge", "4a", 0.0419, 0.6385, 0.512], ["Ge", "4a", 0.3565, 0.0234, 0.7637], ["S", "4a", 0.0962, 0.0553, 0.2746], ["S", "4a", 0.1125, 0.4327, 0.8468], ["S", "4a", 0.304, 0.3417, 0.1265], ["S", "4a", 0.3497, 0.1864, 0.8159], ["S", "4a", 0.3707, 0.2804, 0.485], ["S", "4a", 0.3908, -0.0012, 0.575]], "relaxed_in": "r²SCAN", "starting_structure": "a measured one from the Crystallography Open Database"}, "notes_on_the_results": {"notes": ["Band gap (r²SCANh): 3.43 eV, direct, at Γ. r²SCAN's own gap is 2.80 eV, and direct."]}, "run_times": {"this_calculation": ["r²SCANh single point with band energies (22 atoms, 18 k-points, bands at 5 k-points): 59 s on 16 vCPUs (AMD EPYC)."]}}